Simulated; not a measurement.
{"formula": "MgAgAu2Zn", "space_group": "P2_1/m", "property": "electric field gradients and quadrupole couplings", "method": {"name": "r²SCAN", "program": "dft", "known_error": "These runs use's own PAW data, which differ from the ground state's."}, "notes": ["The gradients are for atoms at rest. Vzz is the tensor's principal value of largest size. A coupling is the size of eQVzz/h, for the isotope's tabulated quadrupole moment Q (Stone, IAEA, INDC(NDS)-0833, 2021). A site's number counts its element's sites in the structure's order.", "Spin–orbit coupling is left out, which can move the gradients at and beside Au. In our tests it moved some heavy elements' by next to nothing, and Bi's in Bi₂Se₃ by over half."], "caution": "Some of these results are doubtful; see the notes after them.", "values": {"sites": {"Mg": {"Vzz_1e21_V_per_m2": -0.37, "asymmetry": 0.63, "isotope": "25Mg", "quadrupole_coupling_size_MHz": 1.76, "highest_NQR_line_MHz": 0.494}, "Ag": {"Vzz_1e21_V_per_m2": 6.09, "asymmetry": 0.54}, "Au1": {"Vzz_1e21_V_per_m2": -6.33, "asymmetry": 0.8, "Vzz_axis": "along its bonds to Au and Zn", "isotope": "197Au", "quadrupole_coupling_size_MHz": 83.7, "highest_NQR_line_MHz": 46.1}, "Au2": {"Vzz_1e21_V_per_m2": -5.33, "asymmetry": 0.33, "Vzz_axis": "at 37° to its shortest bond (to Zn)", "isotope": "197Au", "quadrupole_coupling_size_MHz": 70.5, "highest_NQR_line_MHz": 35.9}, "Zn": {"Vzz_1e21_V_per_m2": -1.99, "asymmetry": 0.28, "isotope": "67Zn", "quadrupole_coupling_size_MHz": 5.87, "highest_NQR_line_MHz": 1.73}}}, "structure": {"cell": {"a": 5.985, "b": 4.2, "c": 6.707, "beta": 96.15}, "sites": [["Mg", "2e", 0.06, 0.25, 0.3316], ["Ag", "2e", 0.255, 0.25, 0.7638], ["Au", "2e", 0.6653, 0.25, 0.5184], ["Au", "2e", 0.8222, 0.25, 0.9361], ["Zn", "2e", 0.4638, 0.25, 0.1475]], "relaxed_in": "r²SCAN", "starting_structure": "a calculated one from the Alexandria database"}, "ground_state": {"method": "r²SCAN", "program": "dft", "energy_above_hull_meV_per_atom": 44, "magnetic_order": "none"}, "notes_on_the_results": {"notes": ["At Au1, a coarser mesh of k-points changes the gradient by 8%.", "By Löwdin's projections in the DFT code, Au1's d orbitals hold 9.80 electrons, and dxy + dx²−y² − (dxz + dyz)/2 − dz² is +0.01, with z along the axis of Vzz; Au2's d orbitals hold 9.79 electrons, and dxy + dx²−y² − (dxz + dyz)/2 − dz² is 0.00, with z along the axis of Vzz. These counts move charge from anions to cations, so they compare only between sites with like neighbours, and to about 0.03 electron. A positive imbalance makes Vzz more positive, but uneven p orbitals, which aren't counted, often outweigh it.", "The gradient at Au1 and Au2 is less sure than the known error says. Those of linear gold(I) were 11 to 38% too small, and those of square-planar gold(III) up to 1.9 mm/s off, most of all where the measured one is near zero.", "At Mg, Ag and Zn, a coarser mesh of k-points may change the gradient by up to a quarter, or by 0.04 × 10²¹ V/m² where it is small.", "Where the asymmetry is near 1, Vzz's sign and axis say little."]}, "run_times": {"this_property": ["r²SCAN single point with electric field gradients (10 atoms, 2,340 k-points): 83 s on 16 vCPUs (Intel Xeon).", "r²SCAN single point with electric field gradients on a coarser k-mesh as a check (10 atoms, 1,100 k-points): 86 s on 4 vCPUs (Intel Xeon).", "r²SCAN single point (10 atoms, 504 k-points): 20 s on 16 vCPUs (AMD EPYC).", "Together these used 33 vCPU-minutes."]}}